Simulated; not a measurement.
{"property": "migration barrier, by several methods", "host": "HfSiO4", "host_structure": "zircon-type", "defect": "interstitial Cu", "charge": 2, "unpaired_electrons": 1, "definition": "The highest point of the lowest path that was found on which the guest can travel without end in at least one direction, counted from the defect's lowest form (a form is a relaxed local minimum), at a fixed charge and spin. As for diffusion in equilibrium, the path needn't pass through that form, though a guest that starts there has to get out of it first. The guest may take a host atom's site while that atom stays beside it (within 3.3 Å for the lowest form, unless the path has a lower one, and about 4.7 Å on the way, or 0.3 Å more in the larger cell). It leaves out the energy to form the defect, and any trapping at others. That path is r²SCAN's, for travel along [0 0 1]. A rough first look in r²SCAN tried the charges +2, +1 and 0. This one was taken as the lowest of those over part of the gap. It needn't be the stable one at a given Fermi level.", "in_every_method": "The structures are r²SCAN's, in fixed supercells on the host's r²SCAN lattice, and the other methods' values are at those. A method shares the doubts of those that it builds on. There is no zero-point, thermal or spin–orbit term, and the two functionals have no added dispersion term. The number of unpaired electrons is held. A charged cell has a uniform background, and no correction, which would nearly cancel in a barrier.", "check_against_measurements": "The only measured barriers of interstitials in oxides were of H, Li and He in TiO₂, SnO₂ and In₂O₃. The methods agreed far better with each other than with those. The search can miss a lower form or path, which no later method would mend, and a measured barrier can include trapping or be along a harder direction.", "methods": [{"method": "r²SCAN", "program": "dft", "how": "Plane-wave PAW DFT, on the host's r²SCAN lattice, with the supercell fixed and all atoms free. Forms were relaxed from many starts and joined by climbing-image elastic bands, in r²SCAN at 420 eV, in 96 sites with one mean-value k-point. The search then went on from its low forms and hops in 324 sites with the Γ point. In all it took 64 relaxations and 29 bands in r²SCAN. r²SCAN's barrier is from single points on the deciding structures, at 520 eV with one mean-value k-point. Those runs were made earlier, and aren't among the times below.", "known_error": "It missed 5 measured barriers in oxides by 0.42 eV on average (at worst 1.16 too low).", "barrier_eV": 0.33}, {"method": "HSE06", "program": "dft", "how": "r²SCAN's value, plus the change from r²SCAN to HSE06 in self-consistent single points, in 96 sites at 520 eV with one mean-value k-point.", "known_error": "It missed 5 measured barriers in oxides by 0.44 eV on average (at worst 1.17 too low).", "barrier_eV": 0.33}, {"method": "RPA+ on r²SCAN's orbitals", "program": "dft", "how": "r²SCAN's value, plus the change from r²SCAN to exact exchange with random-phase correlation and a local short-range correction, evaluated once on r²SCAN's orbitals. That is for the whole cell of 96 sites at 500 eV, without the cores' correlation, at the one k-point (½, ½, 0).", "known_error": "It missed 5 measured barriers in oxides by 0.47 eV on average (at worst 1.16 too low). Another k-point moved its change by up to 0.24 eV in a test with a small gap, and by 0.03 or less in four others.", "barrier_eV": 0.31, "each_run_with_its_scf": ["46.2 minutes on 32 vCPUs, with 37 GiB", "43.5 minutes on 32 vCPUs, with 37 GiB"]}, {"method": "RPA+ on HSE06's orbitals", "program": "dft", "how": "HSE06's value, plus the change from HSE06 to exact exchange with random-phase correlation and a local short-range correction, evaluated once on HSE06's orbitals. That is for the whole cell of 96 sites at 500 eV, without the cores' correlation, at the one k-point (½, ½, 0).", "known_error": "It missed 5 measured barriers in oxides by 0.47 eV on average (at worst 1.16 too low). Other k-points moved its change by up to 0.05 eV in five hops in Si and Ge.", "barrier_eV": 0.32, "each_run_with_its_scf": ["36.7 minutes on 60 vCPUs, with 54 GiB", "65.8 minutes on 60 vCPUs, with 54 GiB"]}, {"method": "CCSD(T) embedded in RPA+", "program": "dft", "how": "The value in RPA+ on HSE06's orbitals, plus the change when coupled cluster with singles, doubles and perturbative triples replaces it for 49 electrons on and around 1 Cu and 4 O, in the same cell and at the same k-point. It keeps about 8 to 11 virtual natural orbitals for each occupied one, with an MP2 correction for more. The rest of the crystal stays in RPA+.", "known_error": "It missed 5 measured barriers in oxides by 0.46 eV on average (at worst 1.13 too low). A larger region or more virtual orbitals moved it by up to 0.03 eV in five simple closed-shell hops.", "barrier_eV": 0.32, "each_run_with_its_scf_and_rpa": ["146.6 minutes on 60 vCPUs, with 63 GiB", "70.0 minutes on 60 vCPUs, with 78 GiB"]}], "warnings_in_those_runs": {"correlation_precision": "With these settings, the correlated method runs partly below double precision."}, "structures": {"about": "r²SCAN's places in the smaller cell, in Å, of the atoms near the change, at the minimum and then at the saddle, where like atoms are paired by nearness. The saddle needn't lie beside the minimum, so the arrows needn't show a single hop, and an atom's periodic image may be nearer to the guest than the place that is shown. A star marks CCSD(T)'s region.", "unit_cell_ang": [[6.582, 0.0, 0.0], [0.0, 6.582, 0.0], [0.0, 0.0, 5.971]], "supercell_ang": [[-6.582, 6.582, 5.971], [6.582, -6.582, 5.971], [6.582, 6.582, -5.971]], "atoms": ["Cu* 0.00 0.00 0.00 → -0.10 -0.11 -0.73", "O* 0.23 1.82 -0.26 → 0.21 1.73 -0.30", "O* 0.23 -1.82 0.30 → 0.23 -1.75 0.20", "O* 1.36 -0.41 -1.62 → 1.54 -0.44 -1.65", "O* -1.79 -0.41 -1.13 → -1.94 -0.42 -1.15", "O -1.76 0.41 1.16 → -1.81 0.43 1.14", "O 1.38 0.42 1.69 → 1.42 0.40 1.77", "Si 1.54 -1.78 -0.75 → 1.61 -1.82 -0.72", "Si 1.54 1.77 0.79 → 1.47 1.68 0.78", "O -0.64 1.66 -2.60 → -0.64 1.60 -2.59", "Hf -1.98 1.76 -0.77 → -2.00 1.79 -0.73", "Hf -1.98 -1.76 0.81 → -1.95 -1.71 0.82", "Si -1.85 -1.65 -2.22 → -1.89 -1.68 -2.23", "Hf 1.47 1.70 -2.26 → 1.50 1.74 -2.27", "O -0.62 -1.67 -3.27 → -0.61 -1.63 -3.22", "O -0.64 -1.66 2.64 → -0.64 -1.65 2.63", "O 2.67 1.73 -0.34 → 2.64 1.71 -0.33", "O 2.67 -1.73 0.38 → 2.70 -1.77 0.42", "Hf 1.47 -1.69 2.30 → 1.47 -1.66 2.31"]}, "run_times": ["r²SCAN single point, in the DFT code, 2 runs (97 atoms): 23 to 24 s each on 16 vCPUs (AMD EPYC).", "HSE06 single point, in the DFT code, 2 runs (97 atoms): 160 to 161 s each on 16 vCPUs (AMD EPYC).", "RPA+ single point on r²SCAN's orbitals, in the DFT code, 2 runs (97 atoms): 2,615 to 2,773 s each on 32 vCPUs (AMD EPYC).", "RPA+ single point on HSE06's orbitals, in the DFT code, 2 runs (97 atoms): 2,203 to 3,948 s each on 60 vCPUs (AMD EPYC, Intel Xeon).", "CCSD(T) within RPA+ single point on HSE06's orbitals, in the DFT code, 2 runs (97 atoms): 4,201 to 8,797 s each on 60 vCPUs (AMD EPYC, Intel Xeon)."]}